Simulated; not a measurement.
{"formula": "KCr5S8", "space_group": "C2/m", "property": "band gap", "method": {"name": "HSE06, without phonons or spin–orbit coupling", "program": "dft", "known_error": "In our tests on 44 magnetic insulators of 3d metals, HSE06 missed the measured gap, mostly an edge of absorption, by 0.7 eV on average, and was usually too wide."}, "notes": ["Whether the gap is direct is judged in the zone of the magnetic cell, which is twice as large as the crystal's primitive cell and folds its bands.", "HSE06 can open a false gap in a magnetic chalcogenide, pnictide or intermetallic compound of V, Cr, Fe, Co or Ni that is really a metal, or make a real gap far too wide: in one of our tests three times the measured one.", "The remaining notes are on the crystal's structure and ground state.", "r²SCAN can choose the wrong magnetic order, or give one to a crystal that really has none."], "caution": "The crystal's structure or ground state is in some doubt; see the notes after the results.", "values": {"band_gap_eV": 1.89, "gap_type": "indirect", "least_direct_gap_eV": 2.18}, "structure": {"cell": {"a": 17.772, "b": 3.489, "c": 8.675, "beta": 105.01}, "sites": [["K", "2a", 0, 0, 0], ["Cr", "2d", 0, 0.5, 0.5], ["Cr", "4i", 0.1571, 0, 0.4785], ["Cr", "4i", 0.2051, 0, 0.8327], ["S", "4i", 0.0746, 0, 0.6541], ["S", "4i", 0.2616, 0, 0.345], ["S", "4i", 0.3293, 0, 0.0141], ["S", "4i", 0.4145, 0, 0.675]], "relaxed_in": "r²SCAN", "starting_structure": "a measured one from the Crystallography Open Database"}, "ground_state": {"method": "r²SCAN", "program": "dft", "energy_above_hull_meV_per_atom": 0, "band_gap_eV": 1.07, "magnetic_order": "antiferromagnetic"}, "notes_on_the_results": {"notes": ["The remaining notes are on the crystal's structure and ground state.", "Against the structure on which the magnetic orders were first compared, the lowest one's relaxation strains the crystal by up to 1.4% and shifts atoms by up to 0.09 Å."]}, "run_times": {"this_property": ["HSE06 single point with band energies (28 atoms, 24 k-points, bands at 5 k-points, spin-polarised): 2.0 min on 32 vCPUs (Intel Xeon)."]}}